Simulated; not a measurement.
{"formula": "TiCoZn2", "space_group": "P2_1/m", "property": "magnetocrystalline anisotropy and orbital moments", "method": {"name": "r²SCAN with spin–orbit coupling, in the projected form, by second variation, summed by tetrahedra", "program": "dft", "known_error": "On 20 ferromagnetic metals in our tests, given their measured structures and orders, it had the measured easy direction for 16 and the anisotropy constant within a factor of two for 10, but another order can reverse its sign. r²SCAN has no unique form for spins that can tilt. On 60 random magnets with small cells, in the DFT code but with smearing, older PAW data and coarser k-meshes, the spin–orbit part in its multicollinear form, which we trust less, differed from the projected form's by a median of 21%, and had the other sign for 6. In the projected form, second variation came within 10% of self-consistent runs for 56 of the 58 of those that had both."}, "notes": ["The anisotropy is for 0 K, and includes the dipolar energy. We haven't tested the orbital moments against measurements.", "The remaining notes are on the crystal's structure and ground state.", "r²SCAN can give a metal moments that are too large, or that the real one lacks, and can choose the wrong order."], "structure": {"cell": {"a": 5.276, "b": 4.18, "c": 5.369, "beta": 114.29}, "sites": [["Ti", "2e", 0.1395, 0.25, 0.3715], ["Co", "2e", 0.6502, 0.25, 0.361], ["Zn", "2e", 0.1945, 0.25, 0.8777], ["Zn", "2e", 0.6623, 0.25, 0.8394]], "relaxed_in": "r²SCAN", "starting_structure": "a calculated one from the Alexandria database"}, "values": {"anisotropy_constant_MJ_per_m3": 0.19, "anisotropy_energy_meV_per_magnetic_atom": 0.062, "easy_axis": "[−0.44 0 1]", "hard_axis": "b", "direction_is_clear_of_the_k_point_error": true, "orbital_moments_μB": {"spins along [−0.44 0 1]": {"Ti": -0.006, "Co": 0.055}, "spins along [1 0 0.71]": {"Ti": -0.01, "Co": 0.059}}}, "ground_state": {"method": "r²SCAN", "program": "dft", "energy_above_hull_meV_per_atom": null, "magnetic_order": "antiferromagnetic"}, "notes_on_the_results": {"notes": ["In the calculated order, spins are parallel out to 3.33 Å, and opposed in all of the Co–Co pairs at 3.96 Å and in none at 4.10 Å. The real crystal's pattern can be another.", "Spin–orbit coupling is added to the collinear state by second variation. In r²SCAN the spin moments within atomic spheres are Ti ±0.05, Co ±1.48 μB.", "The easiest direction is [−0.44 0 1]. Spins along [1 0 0.71] cost 0.062 meV per magnetic atom more, and along b, the hardest, 0.107. The barrier between the first two is K = 0.185 MJ/m³, to within about 0.009 from the k-points and how they are summed.", "In meV per magnetic atom, the energy along [1 0 0.71] less that along [−0.44 0 1] is made of +0.050 from spin–orbit coupling in second variation with smearing, +0.001 from removing the smearing and +0.011 from the dipolar fields between the atoms (without a sample's shape). Half the change in each element's spin–orbit energy is Ti +0.009, Co +0.043, Zn −0.004. That splits what two elements cause together equally between them, and would add up to the first part if second order were exact.", "Orbital moments are means over a site's atoms, projected on orthogonalised (Löwdin) atomic orbitals, in second variation, and positive where parallel to the atom's spin.", "The dipolar part is summed over the spin density of the run without spin–orbit coupling. It leaves out each atom's field on itself, taking an atom to be all the points that lie nearest to it.", "In its projected form, r²SCAN sees the spin density only along the direction that is being tested, so a tilt of the spins away from that direction has no exchange field.", "The finest k-mesh has 1,536 points. The directions' energies are summed on it by tetrahedra, which have no smearing but converge more slowly with the k-mesh. The density, the spin and orbital moments and the elements' shares have a Gaussian smearing of 0.1 eV. The PAW data and the cutoff, of 561 eV, are the defaults of the DFT code.", "The remaining notes are on the crystal's structure and ground state.", "The energy above the hull isn't given."]}, "run_times": {"this_property": ["r²SCAN single point (16 atoms, 192 k-points, spin-polarised): 33 s on 8 vCPUs (Intel Xeon).", "NumPy and SciPy, dipolar sum over the spin density: 6 s on 8 vCPUs (Intel Xeon).", "r²SCAN single point with force-theorem magnetic anisotropy, continued from the converged state (16 atoms, 192 k-points, 1,536-point k-mesh for the non-self-consistent bands, spin-polarised): 9.4 min on 8 vCPUs (Intel Xeon).", "Together these used 80 vCPU-minutes."]}}